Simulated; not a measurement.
{"formula": "Tl3TaSe3S", "space_group": "R3m", "property": "effective masses", "method": {"name": "r²SCAN+rVV10 without spin–orbit coupling or phonons, as the bare bands' conductivity masses, averaged over each edge's carriers at 300 K", "program": "The DFT code and BoltzTraP2 26.3.1", "known_error": "Without spin–orbit coupling, masses in compounds of Tl, Pb, Bi, Po or At can be far off, and in our tests on two lead chalcogenides were about four times the measured ones or more."}, "notes": ["A carrier's mass is the harmonic mean over directions.", "The distance to the next band is the least at one k-point, among the states within 0.1 eV of the edge.", "Spin–orbit coupling on its heavy atoms can change the masses markedly.", "Coordinates of k are in the reciprocal axes of the conventional cell.", "The remaining notes are on the crystal's structure and ground state.", "The gap in r²SCAN+rVV10 is typically 20 to 30% too narrow, by our tests.", "With spin–orbit coupling a gap in r²SCAN+rVV10 is usually too narrow, so it needn't be nearer the real one than the gap without."], "structure": {"cell": {"a": 11.182, "c": 6.631}, "sites": [["Tl", "9b", 0.1596, 0.8404, 0], ["Ta", "3a", 0, 0, 0.6434], ["Se", "9b", 0.1178, 0.8822, 0.5282], ["S", "3a", 0, 0, 0.9839]], "relaxed_in": "r²SCAN+rVV10", "starting_structure": "a calculated one from the Open Quantum Materials Database"}, "values": {"electron_mass_mₑ": 0.85, "electron_masses_by_direction_mₑ": {"in the ab plane": 0.67, "along c": 1.8}, "electron_density_of_states_mass_mₑ": 2.8, "effective_density_of_conduction_states_at_300_K_per_cm3": 1.2e+20, "conduction_bottom_at": "zone-boundary point k = (0.5, 0, 0.5)", "distance_to_the_next_conduction_band_eV": 0.04, "hole_mass_mₑ": 0.75, "hole_masses_by_direction_mₑ": {"in the ab plane": 1.2, "along c": 0.42}, "hole_density_of_states_mass_mₑ": 2.0, "effective_density_of_valence_states_at_300_K_per_cm3": 6.9e+19, "valence_top_at": "zone-boundary point k = (0.5, 0, 0.5)", "distance_to_the_next_valence_band_eV": 0.24}, "ground_state": {"method": "r²SCAN+rVV10", "program": "dft", "energy_above_hull_meV_per_atom": 0, "magnetic_order": "none"}, "run_times": {"this_property": ["r²SCAN+rVV10 single point with band energies (8 atoms, 54 k-points, bands at 38 k-points): 13 s on 4 vCPUs (AMD EPYC).", "r²SCAN+rVV10 single point with band energies, 5 runs (8 atoms, 54 k-points): from 9 s (bands at 199 k-points) to 25 s (bands at 237 k-points) on 16 vCPUs, summing to 79 s.", "BoltzTraP2, band interpolation and Boltzmann transport (8 atoms, 6 bands, 704 irreducible k-points): 17 s on 4 vCPUs (Intel Xeon).", "Together these used 23 vCPU-minutes."]}}